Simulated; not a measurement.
{"formula": "KTeF5", "space_group": "Pbcm", "property": "band gap under pressure", "method": {"name": "r²SCAN, from cells of slightly less and more volume with the shape and atoms relaxed, at 0 K", "program": "dft", "known_error": "In our tests of r²SCAN on nine mostly stiff crystals without moments, the gap's dE/d ln V was on average 1.0 eV from the measured one and its dE/dP 7 meV per GPa, though a soft crystal's error per GPa can be many times that."}, "notes": ["The slopes leave out spin–orbit coupling, which can change them.", "The remaining notes are on the crystal's structure and ground state.", "The gap of a halide in r²SCAN is typically 25 to 35% too narrow, by our tests."], "caution": "Some of these results are doubtful; see the notes after them.", "values": {"gap_slope_with_pressure_meV_per_GPa": -17.5, "gap_slope_with_log_volume_eV": 0.26, "least_direct_gap_slope_with_log_volume_eV": -0.15, "hydrostatic_bulk_modulus_GPa": 15.0}, "structure": {"cell": {"a": 4.665, "b": 9.184, "c": 11.32}, "sites": [["K", "4c", 0.0071, 0.25, 0], ["Te", "4d", 0.3809, 0.0609, 0.25], ["F", "4d", 0.0968, 0.2089, 0.25], ["F", "8e", 0.1161, 0.512, 0.6268], ["F", "8e", 0.4717, 0.693, 0.1259]], "relaxed_in": "r²SCAN", "starting_structure": "a measured one from the Crystallography Open Database"}, "ground_state": {"method": "r²SCAN", "program": "dft", "energy_above_hull_meV_per_atom": 0, "band_gap_eV": 5.95, "band_gap_with_spin_orbit_eV": 5.86, "magnetic_order": "none"}, "notes_on_the_results": {"notes": ["With 2% less and more volume (steps of 0.02 in ln V), and the shape and atoms relaxed, the pressure changes by +0.32 and −0.28 GPa, which is a bulk modulus of 15.0 GPa. Each 1% of volume changes a by 0.32%, b by 0.51% and c by 0.18%.", "The r²SCAN gap changes by −5 meV when squeezed and by +5 meV when stretched, so dE/d ln V is 0.26 eV and dE/dP is −17.5 meV per GPa.", "The least direct gap changes by +3 meV when squeezed and by −3 meV when stretched, so its dE/d ln V is −0.15 eV and its dE/dP is 9.9 meV per GPa.", "A slope of under 1 eV in the volume is within the method's error, so even its sign is unsure."]}, "run_times": {"this_property": ["r²SCAN relaxation in a fixed cell, 8 runs (28 atoms, 84 k-points): from 15 s (2 steps) to 35 s (7 steps) on 16 vCPUs (AMD EPYC), summing to 3.1 min.", "r²SCAN single point with band energies, 3 runs (28 atoms, 24 k-points, bands at 25 k-points): 8 to 12 s each on 16 vCPUs (AMD EPYC), summing to 30 s.", "Together these used 58 vCPU-minutes."]}}